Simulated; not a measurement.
{"formula": "TaPd5Ag2", "space_group": "I4/mmm", "property": "optical response and colour of a metal", "method": {"name": "r²SCAN", "program": "dft", "known_error": "In our tests on 21 metals, its reflectance near 633 nm missed the measured one by 4 percentage points in the median, but by 19 to 28 in copper, TiN and AuAl₂, and in an earlier test by 38 in VN."}, "notes": ["The spectrum is that of independent particles, without local fields or spin–orbit coupling. The free electrons' damping isn't calculated, but taken as 0.1 eV. The transitions between bands are smeared by 0.1 eV, and their lifetimes, which would smooth peaks and dips, are left out.", "A reflectance is a flat surface's at normal incidence, and the colour is that of its mirror reflection in daylight. They and ε are means over polarisations. The film is free-standing and has that mean ε, and the sunlight is AM1.5G. The sphere is far smaller than the wavelength, and a value for a range is a mean over photon energy.", "r²SCAN puts the filled d bands of Ag too high, so any transitions from them begin too low, in a true metal by some tenths of an eV.", "The lowest plasmon is taken as the first energy at which ε₁ rises through zero with an ε₂ under 2, or under 5 if that zero is sharp. The strongest peak of energy loss can lie far higher. Over 8 eV ε₁ often grazes zero, so the plasmon can be many eV wide, and another zero could have counted. Its energy hasn't been tested against measurement."], "values": {"unscreened_plasma_energy_of_free_electrons_eV": 3.7, "least_unscreened_plasma_energy_over_polarisations_eV": 3.51, "polarisation_of_plasmon_and_onset": "none, as they are those of the mean ε", "lowest_plasmon_eV": 8.94, "interband_onset_eV": null, "reflectance_percent": {"450 nm": 63, "550 nm": 64, "633 nm": 62, "650 nm": 62}, "permittivity_at_633_nm": {"ε1": 6.1, "ε2": 37}, "interband_ε2": {"0.5 eV": 37, "0.75 eV": 21, "1 eV": 25, "1.25 eV": 37, "1.5 eV": 29, "2 eV": 37, "3 eV": 19, "5 eV": 6.3}, "colour_CIELAB": {"L*": 83, "a*": -1, "b*": 0, "C*": 1}, "sunlight_absorbed_by_an_opaque_piece_percent": 40, "daylight_through_a_10_nm_film_percent": 12, "width_of_hyperbolic_range_eV": 0.0, "absorption_of_a_small_sphere_in_water_um2_per_um3": {"400 to 700 nm": 9.9, "700 to 1350 nm": 3.3}, "mean_interband_ε2_from_800_to_2500_nm": 28}, "structure": {"cell": {"a": 3.995, "c": 15.693}, "sites": [["Ta", "2a", 0, 0, 0], ["Pd", "2b", 0, 0, 0.5], ["Pd", "8g", 0, 0.5, 0.1183], ["Ag", "4e", 0, 0, 0.2532]], "relaxed_in": "r²SCAN", "starting_structure": "a guess, made by putting other elements into another crystal's structure, and relaxing or resizing it with learned potentials"}, "ground_state": {"method": "r²SCAN", "program": "dft", "energy_above_hull_meV_per_atom": 0, "magnetic_order": "none"}, "notes_on_the_results": {"notes": ["The free electrons' plasma energy is 3.70 eV (3.8 across c and 3.5 along c). The mean ε₁ first rises through zero at 0.74 eV, but with an ε₂ of 25 that is too damped to count as a plasmon. The lowest zero that is sharp, or has little loss, is the plasmon at 8.94 eV.", "Up to 8 eV, the mean ε₂ of the transitions between bands has a local peak of 37 at 1.9 eV. It is already over 1 at 0.3 eV, the lowest energy that is looked at, so no onset is given. A clear window, in which it stays under 1 just above the plasmon, is looked for only where the plasmon lies under 5 eV.", "At 633 nm, by axis, ε is 12 + 39i across c and −6.6 + 33i along c. Depending on the polarisation, it reflects 61% across c and 65% along c, a contrast of 4 points.", "The absorption of a small sphere of it in water has no strong, clear peak between 0.5 and 5 eV, but rises to 85 μm² per μm³ by 5 eV. The sphere's plasmon needs ε₁ near −3.5 and a small ε₂.", "From 1.83 eV to 2.18 eV, ε₁ is negative for one polarisation and positive for another, and that is the widest of several such stretches. But to count as hyperbolic it has to be larger in size than ε₂ in both, and no such range is 0.05 eV wide. Within that stretch it comes nearest at 1.96 eV, where ε is 12 + 40i across c and −6.6 + 33i along c."]}, "run_times": {"this_property": ["r²SCAN single point with independent-particle optics (8 atoms, 512 k-points, 140 bands, k·p interpolation between the k-points): 1.7 min on 4 vCPUs (AMD EPYC)."]}}